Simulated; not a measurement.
{"formula": "Sc2ZrCu9", "space_group": "R-3m", "property": "orbital make-up of the electronic states", "method": {"name": "r²SCAN, with Löwdin's projections of the states", "program": "our DFT code", "known_error": "In our tests on 61 crystals, our DFT code and VASP agreed within 0.05 eV on a centre and 1 point on a share nine times in ten, but another choice of orbitals often changes a share by 10 to 60% of itself, and typically moves a centre by 0.1 eV, or by 0.3 for an early metal's d and 0.7 for a metal's p."}, "notes": ["Our DFT code projects the states on free atoms' orbitals, made orthogonal by Löwdin's method, and our own script averages over energy, so counts and shares are approximate.", "A shell's centre is the mean energy of the middle 80% of its filled states, over all its element's atoms, and its marks are the means around their 10% and 90% points. Its count includes its share of the bonds, so a formally empty shell has one too.", "Energies are from the Fermi level, and states are counted down to −12 eV, or −17 for Sc 3d and Zr 4d. A shell may have gaps between its marks, so its centre is a mean and needn't be a level. Weight in a distant band can pull a mark far out, and the centre too.", "Densities of states are of both spins, and are converged to about 5%, except beside narrow peaks and in dips. Those at the Fermi level are averaged over about 0.1 eV, so beside a steep edge they take in its tail.", "The rest of the states lies in shells that aren't named, such as most elements' outer s, or in no orbital, as between the atoms. Most metals' empty p shells aren't projected on, so their neighbours' counts and shares take in part of that weight.", "The d shell of Sc is wide enough to take in part of the neighbours' states, so its weight in the filled states and at the Fermi level can be too high."], "structure": {"cell": {"a": 4.916, "c": 24.275}, "sites": [["Sc", "6c", 0, 0, 0.1408], ["Zr", "3a", 0, 0, 0], ["Cu", "3b", 0, 0, 0.5], ["Cu", "6c", 0, 0, 0.333], ["Cu", "18h", 0.1657, 0.8343, 0.2499]], "relaxed_in": "r²SCAN", "starting_structure": "a calculated one from the Alexandria database"}, "values": {"filled_shells": {"Sc 3d": {"electrons_per_atom": 1.9, "centre_eV": -2.14, "lower_mark_eV": -4.9, "upper_mark_eV": -0.2}, "Zr 4d": {"electrons_per_atom": 3.2, "centre_eV": -2.15, "lower_mark_eV": -5.2, "upper_mark_eV": -0.2}, "Cu 3d": {"electrons_per_atom": 9.7, "centre_eV": -3.32, "lower_mark_eV": -4.5, "upper_mark_eV": -2.1}}, "states_at_the_fermi_level_per_eV_per_atom": 0.79, "mean_states_per_eV_per_atom_in_ranges_from_the_fermi_level": {"−1.5 to 0 eV": 0.51, "−0.3 to 0 eV": 0.75, "0 to 0.3 eV": 0.79, "0 to 1.5 eV": 0.71}, "shares_at_the_fermi_level_percent": {"Sc 3d": 26, "Zr 4d": 24, "Cu 3d": 19, "the rest": 31}, "states_at_the_fermi_level_per_eV_per_atom_of_its_element": {"Sc 3d": 1.25, "Zr 4d": 2.25, "Cu 3d": 0.19}}, "ground_state": {"method": "r²SCAN", "program": "our DFT code", "energy_above_hull_meV_per_atom": 50, "magnetic_order": "none"}, "notes_on_the_results": {"notes": ["Within 1.5 eV of the Fermi level the density of states, per eV and atom and averaged over about 0.1 eV, is highest (1.19) at +0.80 eV. It stays above half of that from +0.53 to +1.18 eV. Within 1.5 eV of the Fermi level it is lowest (0.30) at the upper end of that range."]}, "run_times": {"this_property": ["Our DFT code, r²SCAN single point with density of states (12 atoms, 9×9×9 k-mesh, 16×16×16 k-mesh for the density of states): 2.0 min on 16 vCPUs (Intel Xeon)."]}}